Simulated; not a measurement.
{"formula": "Fe3ZnAl4", "space_group": "P4/mmm", "property": "magnetic moments under pressure", "method": {"name": "r²SCAN, from cells of slightly less and more volume with the shape and atoms relaxed, at 0 K", "program": "dft", "known_error": "In our tests of r²SCAN on three strongly magnetic metals, the net moment's fall with pressure was within 12% of the measured one in two of them, but three times too small in YFe₂, and in 29 crystals whose d ln m/d ln V was 1 or more, another meta-GGA found no magnetic order in half, and typically differed by a factor of two in the rest."}, "notes": ["The remaining notes are on the crystal's structure and ground state.", "r²SCAN puts the magnetic metals Cr, Fe and Co too low in energy beside many of their compounds, so one that has been made can seem unstable, most of all where that element is among its competing phases.", "r²SCAN can give a metal moments that are too large, or that the real one lacks, and can choose the wrong order."], "caution": "The crystal's structure or ground state is in some doubt; see the notes after the results.", "structure": {"cell": {"a": 3.748, "c": 7.483}, "sites": [["Fe", "1a", 0, 0, 0], ["Fe", "1b", 0, 0, 0.5], ["Fe", "1c", 0.5, 0.5, 0], ["Zn", "1d", 0.5, 0.5, 0.5], ["Al", "4i", 0, 0.5, 0.2432]], "relaxed_in": "r²SCAN", "starting_structure": "a calculated one from the Alexandria database"}, "values": {"log_moment_slope_with_log_volume": 1.08, "hydrostatic_bulk_modulus_GPa": 127}, "ground_state": {"method": "r²SCAN", "program": "dft", "energy_above_hull_meV_per_atom": 56, "magnetic_order": "ferrimagnetic"}, "notes_on_the_results": {"notes": ["With 2% less and more volume (steps of 0.02 in ln V), and the shape and atoms relaxed, in the same magnetic order, the pressure changes by +2.66 and −2.43 GPa, which is a bulk modulus of 127 GPa. Each 1% of volume changes a by 0.32% and c by 0.36%.", "The integral of the spin density's size, which is 1.00 μB per atom, changes by −2.15% when squeezed and by +2.15% when stretched, so d ln m/d ln V is 1.08. The net moment changes by −0.042 and +0.026 μB per formula unit.", "The remaining notes are on the crystal's structure and ground state.", "The crystal's relaxation moved far from the starting structure.", "Against the structure on which the magnetic orders were first compared, the lowest one's relaxation strains the crystal by up to 2.2%."]}, "run_times": {"this_property": ["r²SCAN relaxation in a fixed cell, 7 runs (8 atoms, 968 k-points, spin-polarised): from 8 s to 13 s (both of those: 1 step) on 16 vCPUs, summing to 78 s."]}}